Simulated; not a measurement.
{"formula": "La4NiFe3O12", "space_group": "P-1", "property": "orbital make-up of the electronic states", "method": {"name": "r²SCAN+U (U = 2.4 eV on Ni and 2.5 eV on Fe), with Löwdin's projections of the states", "program": "our DFT code", "known_error": "In our tests on eleven compounds of Cr to Ni, VASP's U, which acts on other orbitals than our DFT code's, gave the d states 1 to 9 points more of the valence edge, in one made the lowest empty state another band's, and moved the d states' centre up by up to 0.4 eV and the anion's p down by up to 0.6 in the five where those were compared, while another choice of orbitals often changes a share by 10 to 60% of itself."}, "notes": ["Our DFT code projects the states on free atoms' orbitals, made orthogonal by Löwdin's method, and our own script averages over energy, so counts and shares are approximate.", "A shell's centre is the mean energy of the middle 80% of its filled states, over all its element's atoms, and its marks are the means around their 10% and 90% points. Its count includes its share of the bonds, so a formally empty shell has one too.", "What a shell has below the lowest energy that is counted, as in the 2s bands of N, O and F, is left out, so its count can be short.", "Energies are from the Fermi level, and states are counted down to −12 eV. A shell may have gaps between its marks, so its centre is a mean and needn't be a level. Weight in a distant band can pull a mark far out, and the centre too.", "The U lowers the filled states of the shell that it acts on and raises the empty ones, so these figures depend on its size.", "Densities of states are of both spins, and are converged to about 5%, except beside narrow peaks and in dips. Those at the Fermi level are averaged over about 0.1 eV, so beside a steep edge they take in its tail.", "The rest of the states lies in shells that aren't named, such as most elements' outer s, or in no orbital, as between the atoms. Most metals' empty p shells aren't projected on, so their neighbours' counts and shares take in part of that weight.", "The d shell of La is wide enough to take in part of the neighbours' states, so its weight in the filled states and at the Fermi level can be too high.", "The f shell of La is empty in the free atom, so its count is mixed in from other states, and its weight in the filled states and at the Fermi level depends much on the projection.", "The remaining notes are on the crystal's structure and ground state.", "r²SCAN+U can choose the wrong magnetic order, or give one to a crystal that really has none."], "caution": "The crystal's structure or ground state is in some doubt; see the notes after the results.", "values": {"filled_shells": {"La 5d": {"electrons_per_atom": 1.1, "centre_eV": -3.43, "lower_mark_eV": -5.6, "upper_mark_eV": -1.8}, "La 4f": {"electrons_per_atom": 0.2, "centre_eV": -2.53, "lower_mark_eV": -4.8, "upper_mark_eV": -1.4}, "Ni 3d": {"electrons_per_atom": 8.1, "centre_eV": -3.64, "lower_mark_eV": -5.6, "upper_mark_eV": -1.5}, "Fe 3d": {"electrons_per_atom": 5.6, "centre_eV": -6.01, "lower_mark_eV": -7.2, "upper_mark_eV": -2.1}, "O 2p": {"electrons_per_atom": 5.0, "centre_eV": -2.95, "lower_mark_eV": -5.5, "upper_mark_eV": -1.3}}, "states_at_the_fermi_level_per_eV_per_atom": 0.068, "mean_states_per_eV_per_atom_in_ranges_from_the_fermi_level": {"−1.5 to 0 eV": 0.36, "−0.3 to 0 eV": 0.085, "0 to 0.3 eV": 0.07, "0 to 1.5 eV": 0.033}, "shares_at_the_fermi_level_percent": {"O 2p": 66, "Fe 3d": 14, "Ni 3d": 13, "La 5d": 2, "La 4f": 1, "the rest": 4}, "states_at_the_fermi_level_per_eV_per_atom_of_its_element": {"La 5d": 0.005, "La 4f": 0.003, "Ni 3d": 0.18, "Fe 3d": 0.063, "O 2p": 0.075}}, "structure": {"cell": {"a": 5.538, "b": 5.537, "c": 7.856, "alpha": 89.98, "beta": 89.73, "gamma": 90.06}, "sites": [["La", "2i", 0.0065, 0.4695, 0.248], ["La", "2i", 0.4951, 0.9717, 0.2476], ["Ni", "1a", 0, 0, 0], ["Fe", "1b", 0, 0, 0.5], ["Fe", "1e", 0.5, 0.5, 0], ["Fe", "1h", 0.5, 0.5, 0.5], ["O", "2i", 0.0723, 0.9872, 0.75], ["O", "2i", 0.2139, 0.7141, 0.4608], ["O", "2i", 0.2295, 0.7186, 0.0383], ["O", "2i", 0.2852, 0.2131, 0.4601], ["O", "2i", 0.2821, 0.2274, 0.0392], ["O", "2i", 0.4249, 0.4861, 0.7487]], "relaxed_in": "r²SCAN+U (U = 2.4 eV on Ni and 2.5 eV on Fe)", "starting_structure": "a calculated one from the Materials Project"}, "ground_state": {"method": "r²SCAN+U", "program": "our DFT code", "energy_above_hull_meV_per_atom": 9, "magnetic_order": "ferrimagnetic"}, "notes_on_the_results": {"notes": ["Within 1.5 eV of the Fermi level the density of states, per eV and atom and averaged over about 0.1 eV, is highest (1.09) at the lower end of that range. Within 1.5 eV of the Fermi level it is lowest (0.000) at +1.40 eV.", "The remaining notes are on the crystal's structure and ground state.", "The electrons with a U may settle in several states, and this is the lowest that a search found in this cell.", "The ground state's Fermi level lies about 1.0 eV below a gap of about 0.9 eV, with 1 hole between them for every 20 atoms.", "The crystal comes out as a metal with its U, which suits insulators: a U favours moments, and an order of charges or orbitals that would open a gap can be missed."]}, "run_times": {"this_property": ["Our DFT code, r²SCAN+U single point with density of states (20 atoms, 245 k-points, 1,296-point k-mesh for the density of states, spin-polarised): 5.3 min on 16 vCPUs (AMD EPYC)."]}}